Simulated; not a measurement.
{"formula": "Na3In3USe8", "space_group": "R-3m", "property": "Bader charges", "method": {"name": "r²SCAN+rVV10, with Bader's analysis of the density", "program": "our DFT code", "known_error": "In our tests on over 100 crystals, our DFT code's and VASP's mean charges of an element differed by 0.01 e in the median, and by about 0.3 e at most, in perchlorates, where our DFT code's match a calculation with all the electrons."}, "notes": ["A Bader charge is not an oxidation state: in a salt it's usually smaller, and in an alloy it also counts how the atoms share the space.", "Our own script averages the atoms' charges, and gives any maximum of the density on a bond between two like atoms of a non-metal or metalloid to those atoms.", "The values leave out spin–orbit coupling.", "The remaining notes are on the crystal's structure and ground state.", "A partly filled 5f shell has several states in r²SCAN, and a calculation can end in one that is up to 0.1 eV per atom above the lowest, with another gap and another ranking of the magnetic orders.", "The ground state's moments on uranium are the spins alone, without the orbital moments that spin–orbit coupling brings. The real moments on uranium, and their order, may be quite different, or they may vanish.", "r²SCAN puts the filled 5f levels of uranium too high and the empty ones too low, so the real gap may be much wider than r²SCAN's.", "r²SCAN+rVV10 can choose the wrong magnetic order, or give one to a crystal that really has none."], "caution": "The crystal's structure or ground state is in some doubt; see the notes after the results.", "structure": {"cell": {"a": 7.956, "c": 20.928}, "sites": [["Na", "9d", 0.5, 0, 0.5], ["In", "9e", 0.5, 0, 0], ["U", "3a", 0, 0, 0], ["Se", "6c", 0, 0, 0.2609], ["Se", "18h", 0.1708, 0.8292, 0.0772]], "relaxed_in": "r²SCAN+rVV10", "starting_structure": "a calculated one from the Alexandria database"}, "values": {"mean_charges_e": {"Na": 0.86, "In": 1.27, "U": 2.0, "Se": -1.05}, "mean_basin_volumes_Å3": {"Na": 9.7, "In": 16.7, "U": 20.4, "Se": 35.3}}, "ground_state": {"method": "r²SCAN+rVV10", "program": "our DFT code", "energy_above_hull_meV_per_atom": 41, "magnetic_order": "antiferromagnetic", "kind_of_order_is_decided_in_this_method": false}, "notes_on_the_results": {"notes": ["The remaining notes are on the crystal's structure and ground state.", "The magnetic order is undecided, since the states that were compared may fill their orbitals differently."]}, "run_times": {"this_property": ["Our DFT code, r²SCAN+rVV10 single point with Bader charges (30 atoms, 64 k-points, spin-polarised): 78 s on 16 vCPUs (AMD EPYC)."]}}